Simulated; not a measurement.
{"formula": "CsHSi2O5", "space_group": "Pnma", "property": "relaxed structure and formation energy", "method": {"name": "r²SCAN", "program": "dft", "known_error": "On oxides and halides in our tests, it missed measured formation enthalpies by 0.07 eV per atom and volumes by 1% on average. Its competing phases and elements may have used any of our builds. Put on one zero, their energies agreed within 0.13 meV per atom in nine of ten, but about one magnetic run in fifty ended in another state."}, "notes": ["The hull is built from a list of measured and predicted phases of these elements, in the same method. Most of those were relaxed by a learned potential and then loosely by DFT, which in a few left the potential's cell as it was.", "A label such as O1 counts that element's sites, in the structure's order.", "The gap in r²SCAN is typically 20 to 30% too narrow, by our tests."], "caution": "Some of these results are doubtful; see the notes after them.", "values": {"formation_energy_eV_per_atom": -2.586, "energy_above_hull_meV_per_atom": 0, "cohesive_energy_eV_per_atom": 5.54, "band_gap_eV": 5.53, "gap_is_direct": false, "least_direct_gap_eV": 5.56, "density_g_per_cm3": 3.16, "volume_Å3_per_atom": 15.75, "magnetic_order": "none", "dimensions_of_bonding": 3, "is_polar": false, "nearest_neighbours_Å": {"H–O": 1.2, "Si–O": 1.59, "Cs–O": 3.07}, "neighbours": {"Cs": "9 O at 3.07 to 3.43 Å", "H": "2 O at 1.20 Å (180° apart)", "Si": "4 O (1 at 1.59 and 3 at 1.63 Å) [SiO₄ tetrahedron]", "O1": "2 Si at 1.63 Å (155° apart) and 1 Cs at 3.32 Å", "O2": "1 H at 1.20 Å, 1 Si at 1.59 Å and 3 Cs (1 at 3.07, 1 at 3.32 and 1 at 3.43 Å)", "O3": "2 Si at 1.63 Å (138° apart) and 1 Cs at 3.34 Å"}, "shortest_distances_of_other_pairs_Å": {"Si–Si": 3.05, "Cs–Si": 3.97}, "lowest_mixture_of_other_formulas": [{"formula": "CsSi3O6(OH)", "space_group": "P2_12_12_1", "share_of_atoms": 0.667, "formation_energy_eV_per_atom": -2.695, "structure_is_from": "the Materials Project"}, {"formula": "CsSiO2(OH)", "space_group": "Aem2", "share_of_atoms": 0.333, "formation_energy_eV_per_atom": -2.339, "structure_is_by_analogy": true}], "energy_above_that_mixture_meV_per_atom": -10}, "structure": {"cell": {"a": 4.984, "b": 8.84, "c": 12.866}, "sites": [["Cs", "4c", 0.0721, 0.25, 0.4436], ["H", "4a", 0, 0, 0], ["Si", "8d", 0.027, 0.5701, 0.1818], ["O", "4c", 0.4508, 0.25, 0.6556], ["O", "8d", 0.1036, 0.027, 0.0822], ["O", "8d", 0.221, 0.532, 0.2808]], "relaxed_in": "r²SCAN", "before_relaxation": {"source": "a calculated one from the Materials Project", "space_group": "Pnma", "cell": {"a": 5.049, "b": 8.984, "c": 13.041}, "sites": [["Cs", "4c", 0.0671, 0.25, 0.4418], ["H", "4a", 0, 0, 0], ["Si", "8d", 0.0302, 0.5712, 0.1835], ["O", "4c", 0.4531, 0.25, 0.6541], ["O", "8d", 0.1035, 0.0252, 0.0836], ["O", "8d", 0.2262, 0.5333, 0.2779]]}}, "notes_on_the_results": {"notes": ["A learned potential took the relaxation's first steps, and DFT finished it. Its relaxation looked for no distortion of lower symmetry, except any that an order of spins or orbitals brings. A separate calculation of its harmonic phonons, in the same method, gave an imaginary mode. That may mean that the crystal would distort at 0 K. These values are for the structure as given.", "Through its 4 O, Si shares corners with 3 Si (Si–O–Si 138 to 155°). That count leaves out Cs.", "The formation energy is relative to bcc Cs, H₂ molecules, diamond Si and O₂ molecules.", "Another structure of this formula, one from the Materials Project in space group P2_12_12_1, lies 1 meV per atom below the crystal, which counts as a tie, and has nearly the same volume.", "The relaxed crystal is itself among the listed phases, one from the Materials Project, and the Materials Project or the COD lists a sample in its space group.", "No moments survive from a start with parallel spins.", "The band gap is indirect, from the zone-boundary point k = (0, 0.5, 0) to Γ. The least direct gap lies at Γ. Here k is in the reciprocal axes of the conventional cell."]}, "run_times": {"relaxation_and_ground_state": ["The learned potential PET-MAD, first guess at the structure, which DFT may not use (36 atoms): 10 s on 4 vCPUs (Intel Xeon).", "r²SCAN single point, 2 runs (36 atoms): 11 s (72 k-points) and 12 s (24 k-points, spin-polarised) on 16 vCPUs (AMD EPYC).", "r²SCAN relaxation (36 atoms, 24 k-points, 5 steps): 10 s on 16 vCPUs (AMD EPYC).", "r²SCAN single point with band energies, 3 runs (36 atoms, 24 k-points): from 8 s (bands at 6 k-points) to 20 s (bands at 55 k-points) on 16 vCPUs (AMD EPYC), summing to 38 s.", "Together these used 20 vCPU-minutes."]}}